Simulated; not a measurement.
{"formula": "La4IrAg2", "space_group": "C2/m", "property": "relaxed structure and formation energy", "method": {"name": "r²SCAN", "program": "dft", "known_error": "On alloys and other crystals with few anions or none in our tests, it missed measured formation enthalpies by 0.05 eV per atom and volumes by 1.5% on average. Its competing phases and elements may have used any of our builds. Put on one zero, their energies agreed within 0.13 meV per atom in nine of ten, but about one magnetic run in fifty ended in another state."}, "notes": ["A learned potential took the relaxation's first steps, and DFT finished it. No distortion of lower symmetry was looked for, except any that an order of spins or orbitals brings, so the crystal may be unstable against one.", "In our tests the cohesive energies of 22 transition metals missed by 0.4 eV per atom on average, and a compound carries its elements' errors in proportion.", "The states at the Fermi level are averaged over about 0.1 eV.", "A label such as La1 counts that element's sites, in the structure's order.", "The formation energy is relative to double hcp La, fcc Ir and fcc Ag.", "Our list of phases has no other structure of this formula, so none was compared."], "values": {"formation_energy_eV_per_atom": -0.4, "energy_above_hull_meV_per_atom": 53, "cohesive_energy_eV_per_atom": 4.48, "band_gap_eV": 0.0, "states_at_fermi_level_per_eV_per_atom": 0.88, "unenhanced_sommerfeld_coefficient_mJ_per_K2_per_mol_of_atoms": 2.06, "density_g_per_cm3": 7.33, "volume_Å3_per_atom": 31.17, "magnetic_order": "antiferromagnetic", "kind_of_order_is_decided_in_this_method": true, "net_moment_μB_per_formula_unit": 0.0, "formation_energy_with_spin_orbit_eV_per_atom": -0.391, "band_gap_with_spin_orbit_eV": 0.0, "states_at_fermi_level_with_spin_orbit_per_eV_per_atom": 0.89, "dimensions_of_bonding": 3, "is_polar": false, "nearest_neighbours_Å": {"La–Ir": 2.79, "Ag–Ag": 2.86}, "neighbours": {"La1": "1 Ir at 2.79 Å and 4 Ag (2 at 3.22, 1 at 3.48 and 1 at 3.54 Å)", "La2": "2 Ir at 2.94 Å (98° apart), 3 Ag (2 at 3.25 and 1 at 3.36 Å) and 1 La at 3.84 Å", "Ir": "6 La (2 at 2.79 and 4 at 2.94 Å) [octahedron, angles 82 to 98°]", "Ag": "2 Ag at 2.86 Å (102° apart) and 7 La at 3.22 to 3.54 Å"}, "shortest_distances_of_other_pairs_Å": {"Ir–Ag": 3.86}, "lowest_mixture_of_other_formulas": [{"formula": "La5IrAg2", "space_group": "Pnma", "share_of_atoms": 0.635, "formation_energy_eV_per_atom": -0.418, "structure_is_by_analogy": true}, {"formula": "La4Ir2Ag", "space_group": "Pnma", "share_of_atoms": 0.222, "formation_energy_eV_per_atom": -0.65, "structure_is_by_analogy": true}, {"formula": "LaAg2", "space_group": "Imma", "share_of_atoms": 0.143, "formation_energy_eV_per_atom": -0.3, "structure_is_from": "the Materials Project"}], "energy_above_that_mixture_meV_per_atom": 53}, "structure": {"cell": {"a": 15.305, "b": 4.442, "c": 6.566, "beta": 102.13}, "sites": [["La", "4i", 0.1513, 0, 0.8248], ["La", "4i", 0.4239, 0, 0.7269], ["Ir", "2a", 0, 0, 0], ["Ag", "4i", 0.2345, 0, 0.3604]], "relaxed_in": "r²SCAN", "before_relaxation": {"source": "a calculated one from the Alexandria database", "space_group": "C2/m", "cell": {"a": 15.161, "b": 4.584, "c": 6.431, "beta": 103.07}, "sites": [["La", "4i", 0.1514, 0, 0.8182], ["La", "4i", 0.4226, 0, 0.7295], ["Ir", "2a", 0, 0, 0], ["Ag", "4i", 0.2336, 0, 0.3537]]}}, "notes_on_the_results": {"notes": ["The values with spin–orbit coupling rest on a further run, with no atom moved and the spins started along c. All the others leave it out. The coupling's change in the states at the Fermi level is only rough, above all near a band's edge, since its tetrahedra aren't corrected for the bands' curvature.", "The hull is built from a list of measured and predicted phases of these elements, in the same method. Most of those were relaxed by a learned potential and then loosely by DFT, which in a few left the potential's cell as it was. Unlike the crystal, the competing phases and elements weren't searched for opposed orders of spins that no one atom holds, which could lower some of them.", "Each spin is spread over several atoms or lies between them. The spin density's absolute value adds up to 1.37 μB per formula unit, and the moments within atomic spheres, without their signs, to 0.13. The state that counts as parallel spins has a net moment of 0.42 μB per formula unit, though part of that state's own spin density is opposed, so that its absolute value adds up to 1.25. DFT often gives a metal weak moments that the real one lacks, so this one's may not be real.", "Another opposed order of its spins, which wasn't relaxed, may lie as low, and would have somewhat different moments and bands."]}, "run_times": {"relaxation_and_ground_state": ["The learned potential PET-MAD, first guess at the structure, which DFT may not use (7 atoms): 14 s on 4 vCPUs (AMD EPYC).", "r²SCAN single point, 7 runs (7 atoms): from 10 s (160 k-points, light settings) to 57 s (160 k-points, spin-polarised, light settings) on 4 vCPUs (AMD EPYC), summing to 3.6 min.", "r²SCAN single point, 4 runs: from 10 s (7 atoms, 432 k-points) to 48 s (7 atoms, 432 k-points, spin-polarised) on 16 vCPUs (AMD EPYC), summing to 2.0 min.", "r²SCAN relaxation, 2 runs (7 atoms): 28 s (432 k-points, 7 steps) and 47 s (200 k-points, spin-polarised, 6 steps) on 16 vCPUs (AMD EPYC).", "r²SCAN single point, 19 runs (spin-polarised): from 38 s (7 atoms, 100 k-points, light settings) to 17 min (14 atoms, 216 k-points) on 4 vCPUs (Intel Xeon), summing to 57 min.", "r²SCAN relaxation (14 atoms, 216 k-points, spin-polarised, 8 steps): 5.4 min on 16 vCPUs (Intel Xeon).", "r²SCAN single point with band energies (14 atoms, 216 k-points, bands at 164 k-points, spin-polarised): 1.8 min on 16 vCPUs (Intel Xeon).", "r²SCAN single point with density of states (14 atoms, 50 k-points, 400-point k-mesh for the density of states, spin-polarised): 2.4 min on 4 vCPUs (Intel Xeon).", "r²SCAN+SOC single point with density of states (14 atoms, 50 k-points, 400-point k-mesh for the density of states): 16 min on 16 vCPUs (Intel Xeon).", "Together these used 11 vCPU-hours."]}}